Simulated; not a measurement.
{"formula": "ScCu2Zn9", "space_group": "I4_1/amd", "property": "orbital make-up of the electronic states", "method": {"name": "r²SCAN, with Löwdin's projections of the states", "program": "our DFT code", "known_error": "In our tests on 61 crystals, our DFT code and VASP agreed within 0.05 eV on a centre and 1 point on a share nine times in ten, but another choice of orbitals often changes a share by 10 to 60% of itself, and typically moves a centre by 0.1 eV, or by 0.3 for an early metal's d and 0.7 for a metal's p."}, "notes": ["Our DFT code projects the states on free atoms' orbitals, made orthogonal by Löwdin's method, and our own script averages over energy, so counts and shares are approximate.", "A shell's centre is the mean energy of the middle 80% of its filled states, over all its element's atoms, and its marks are the means around their 10% and 90% points. Its count includes its share of the bonds, so a formally empty shell has one too.", "In our tests against measurement (in arXiv:1505.05245 and arXiv:2007.11150), r²SCAN put the d states of Zn and Cd 1.6 to 3.2 eV too high.", "Energies are from the Fermi level, and states are counted down to −12 eV, or −17 for Sc 3d and Zn 3d. A shell may have gaps between its marks, so its centre is a mean and needn't be a level. Weight in a distant band can pull a mark far out, and the centre too.", "Densities of states are of both spins, and are converged to about 5%, except beside narrow peaks and in dips. Those at the Fermi level are averaged over about 0.1 eV, so beside a steep edge they take in its tail.", "The d shell of Sc is wide enough to take in part of the neighbours' states, so its weight in the filled states and at the Fermi level can be too high."], "caution": "Some of these results are doubtful; see the notes after them.", "values": {"filled_shells": {"Sc 3d": {"electrons_per_atom": 2.3, "centre_eV": -1.48, "lower_mark_eV": -5.4, "upper_mark_eV": -0.2}, "Cu 3d": {"electrons_per_atom": 9.8, "centre_eV": -3.42, "lower_mark_eV": -4.5, "upper_mark_eV": -2.6}, "Zn 3d": {"electrons_per_atom": 10.0, "centre_eV": -7.65, "lower_mark_eV": -8.3, "upper_mark_eV": -7.0}}, "states_at_the_fermi_level_per_eV_per_atom": 0.24, "mean_states_per_eV_per_atom_in_ranges_from_the_fermi_level": {"−1.5 to 0 eV": 0.37, "−0.3 to 0 eV": 0.27, "0 to 0.3 eV": 0.2, "0 to 1.5 eV": 0.25}, "shares_at_the_fermi_level_percent": {"Sc 3d": 34, "Cu 3d": 4, "Zn 3d": 2, "the rest": 61}, "states_at_the_fermi_level_per_eV_per_atom_of_its_element": {"Sc 3d": 0.95, "Cu 3d": 0.057, "Zn 3d": 0.005}}, "structure": {"origin_choice": 2, "cell": {"a": 10.257, "c": 6.544}, "sites": [["Sc", "4a", 0, 0.75, 0.125], ["Cu", "8d", 0, 0, 0.5], ["Zn", "4b", 0, 0.25, 0.375], ["Zn", "32i", 0.1209, 0.0471, 0.1792]], "relaxed_in": "r²SCAN", "starting_structure": "a calculated one from the Alexandria database"}, "ground_state": {"method": "r²SCAN", "program": "our DFT code", "energy_above_hull_meV_per_atom": 3, "magnetic_order": "none"}, "notes_on_the_results": {"notes": ["Within 1.5 eV of the Fermi level the density of states, per eV and atom and averaged over about 0.1 eV, is highest (0.50) at −0.70 eV. Within 1.5 eV of the Fermi level it is lowest (0.17) at +0.35 eV.", "The rest of the states lies in shells that aren't named, such as most elements' outer s, or in no orbital, as between the atoms. At the Fermi level it is so large that the named shells are a poor description. Most metals' empty p shells aren't projected on, so their neighbours' counts and shares take in part of that weight."]}, "run_times": {"this_property": ["Our DFT code, r²SCAN single point with density of states (24 atoms, 7×7×7 k-mesh, 12×12×12 k-mesh for the density of states): 69 s on 16 vCPUs (AMD EPYC)."]}}